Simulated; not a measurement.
{"fragment": "CH3OH", "formula": "CH4O", "covered_by": "Cl*, 7 in the cell, or 7.0 a nm²", "face": "Rh(111)", "about": "Part of a network of reactions for the thermal atomic layer deposition of Rh on itself. The slab was cut from the crystal at rev-vdW-DF2's lattice (a = 3.811 Å), and is 6.6 Å thick, with its lowest 50% of atoms held. In rev-vdW-DF2's tests of this slab with Cl, CO and an adatom, a finer k-mesh than the energies' moved an energy of adsorption by up to 0.01 eV (0.6%), a wider cell (where the site was the same) by 0.04 eV (2.1%), and more held layers by 0.06 eV (3.0%), where the percentages are of those energies' mean size. The clean slab has no moment in rev-vdW-DF2, but r²SCAN+rVV10 has a magnetic state that is 3 meV an atom lower, which isn't used.", "method": "Plane-wave PAW DFT in our DFT code. rev-vdW-DF2 made the structures and vibrations, from starts that learned potentials proposed, and r²SCAN+rVV10, optB88-vdW and RPBE are single points on those structures. optB88-vdW is close kin to rev-vdW-DF2, so their agreement shows little. RPBE has no dispersion, so it binds large fragments too weakly, to the slab and to each other. A star marks what is adsorbed. Energies are electronic, with no zero-point energy unless they say so. PET-MAD ran with D3 dispersion. The slab is Rh64, with its lowest 32 atoms held, in a cell of 1.01 nm² by 25 Å, with a dipole correction. Its k-mesh is 2×2 shifted for structures and 3×3 shifted for energies, which are extrapolated from a Gaussian smearing of 0.2 eV. Each energy had a search for lower electronic states. rev-vdW-DF2's also tested for a magnet, and the other methods have spin only where it found one. In a bond or a structure the slab's atoms are marked (s) and the layer's (l), and z is from the slab's highest atom under the layer alone. Atoms count as bonded within 1.22 times the sum of their covalent radii plus 0.1 Å, and hollows of different stacking aren't told apart. Wavenumbers are with the slab held still, so by the reduced mass the stretch of a bond to one of its atoms is too low, by up to about half where that atom is much the lighter. The layer is held still too, so the stretch of a heavy atom's bond to one of its light atoms can be several times too low. The layer's copies are spectators, and whatever the equation names is added to them. Every structure has that same count, which stay whole on the slab but are arranged anew, and its energy is taken against the layer alone, as its own search arranged it, which needn't be the lowest way. What is added can squeeze the spectators into the rest of a small cell, which can cost more than on a wide face at this coverage. Only a metal atom that is added, bare or in a complex, may bond to spectators, and not if one of its ligands is their like. Any other bond to one counts as another species, and so as another step. Whether such a layer would form, or last at a process's temperature, isn't tested here.", "the_layer_alone_in_rev-vdW-DF2": {"copies_by_their_bonds": {"Cl to 2 Rh": 5, "Cl to 3 Rh": 2}}, "known_errors": ["Against 9 binding energies of H, O and small molecules on Ru, Rh and Ir, derived from measurements, the mean absolute error was 0.33 eV (29% of the mean size) in rev-vdW-DF2, 0.49 (43%) in r²SCAN+rVV10, 0.33 (29%) in optB88-vdW and 0.29 (25%) in RPBE. In rev-vdW-DF2, all of them were too strong. RPBE's error is mostly that of NH₃ and two alkanes, which it binds too weakly or not at all. In rev-vdW-DF2, 7 differences between them of over 0.2 eV (0.61 on average) were 25% off, and 100% had the right sign. So rev-vdW-DF2 missed our pass mark (0.2 eV and 25%, with differences under 50% off and 85% right in sign). Trends between faces are barely tested. No measured case had a halogen, a precursor or a large ligand, or was on Mo or a compound.", "That check is of clean faces. Among spectators only two values were checked, water's binding among O on Ru and CO's barrier to burning among O on Rh (with 0.44 of a layer, against the measured 0.5), and the mean absolute error was 0.18 eV (20% of the mean size) in rev-vdW-DF2, 0.33 (37%) in r²SCAN+rVV10, 0.18 (21%) in optB88-vdW and 0.27 (30%) in RPBE. These are too few for a pass.", "A lower arrangement may exist. A fragment that is no step's reactant has seldom had such a start.", "Of 161 random states and tops on covered faces, a search twice as long from another seed found one lower by over 0.1 eV for 29 (18%), by 1.12 eV at most, and only a higher one for 25. It found one for 1 of the 2 that had none.", "In 14 random cases with no spin in the narrower cells, VASP's r²SCAN+rVV10 gave the saddles' heights over their two ends within 0.008 eV of this program's on average (1.0% of their mean size), and 0.04 eV at worst."], "search": "The learned potential PET-MAD relaxed 56 starts, and then 32 changes to the lowest. Another learned potential relaxed the lowest again. DFT relaxed 4 of the proposed structures.", "reaction": "CH3OH(g) → CH3OH*", "its_energy_eV": {"covered": {"rev-vdW-DF2": -0.48, "r²SCAN+rVV10": -0.62, "optB88-vdW": -0.55, "RPBE": 0.41, "range": "1.03 eV, 200% of their mean size (0.14 eV without RPBE)", "signs": "differ, but only by RPBE's"}, "clean": {"rev-vdW-DF2": -0.66, "r²SCAN+rVV10": -0.82, "optB88-vdW": -0.7, "RPBE": -0.03}}, "rise_from_the_clean_face_eV": {"rev-vdW-DF2": 0.18, "r²SCAN+rVV10": 0.2, "optB88-vdW": 0.14, "RPBE": 0.44, "range": "0.30 eV, 125% of their mean size (0.06 eV without RPBE)", "signs": "agree"}, "in_rev-vdW-DF2": {"bonded": "O to 1 Rh", "bonded_on_the_clean_face": "O to 1 Rh", "bonds_to_the_slab_Å": {"O5–Rh(s)": [2.18]}, "own_bonds_Å": {"C1–H2": 1.09, "C1–H3": 1.1, "C1–H4": 1.1, "C1–O5": 1.45, "O5–H6": 1.0}, "bader_charge_e": 0.08, "bader_charges_e": {"C1": 0.45, "H2": 0.05, "H3": 0.03, "H4": 0.03, "O5": -1.05, "H6": 0.58}, "work_function_eV": {"the_layer_alone": 5.65, "with_it": 5.29}, "wavenumbers_cm-1": "122 132 168 205 224 324 737 968 1095 1129 1380 1409 1433 1443 2942 3017 3041 3077", "to_the_nearest_spectators_Å": ["H6–Cl(l) 1.93", "H2–Cl(l) 2.76", "H2–Cl(l) 2.78"], "structure_Å": "C1 0.00 0.00 3.20; H2 -0.43 -1.00 3.07; H3 -0.26 0.39 4.19; H4 1.09 -0.04 3.07; O5 -0.61 0.86 2.21; H6 -0.28 1.79 2.39; Rh(s) -0.45 0.77 0.04; Cl(l) 0.58 3.52 2.33; Cl(l) -2.97 -1.23 2.01; Cl(l) 1.36 -2.83 1.98"}, "run_times": ["a search for a fragment's layers with the learned potential PET-MAD (80 atoms): 1,320 s on 16 vCPUs (AMD EPYC).", "anneals by molecular dynamics, and relaxations with a learned potential, and not DFT (71 atoms): 82 s on one shared H100.", "relaxations with a learned potential, and not DFT, 2 runs (71 to 77 atoms): 2 s each on one shared H100.", "rev-vdW-DF2 relaxation of a slab in our DFT code, 8 runs (71 to 77 atoms): 32 to 329 s each on 16 vCPUs (AMD EPYC, Intel Xeon).", "rev-vdW-DF2 single point on a slab in our DFT code, with a search for lower electronic states, 4 runs (71 to 77 atoms): 25 to 1,098 s each on 16 vCPUs (AMD EPYC, Intel Xeon).", "a search for a fragment's poses with the learned potential PET-MAD (70 atoms): 238 s on 16 vCPUs (AMD EPYC).", "a search for a fragment's poses among spectators with the learned potential PET-MAD (77 atoms): 311 s on 16 vCPUs (AMD EPYC).", "r²SCAN+rVV10 single point on a slab in our DFT code, with a search for lower electronic states, 2 runs (71 to 77 atoms): 118 to 192 s each on 16 vCPUs (AMD EPYC).", "optB88-vdW single point on a slab in our DFT code, with a search for lower electronic states, 2 runs (71 to 77 atoms): 50 to 200 s each on 16 vCPUs (AMD EPYC, Intel Xeon).", "RPBE single point on a slab in our DFT code, with a search for lower electronic states, 2 runs (71 to 77 atoms): 26 to 53 s each on 16 vCPUs (AMD EPYC).", "rev-vdW-DF2 force constants of an adsorbate by finite differences in our DFT code (77 atoms): 711 s on 16 vCPUs (AMD EPYC)."]}